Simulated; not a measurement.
{"material": "amorphous In₇₆Zn₂₄ oxide", "family": "amorphous oxide semiconductors", "design": {"base": "In", "second": "Zn", "second_percent": 24, "third": null, "third_percent": 0, "fourth": null, "fourth_percent": 0}, "nominal_atomic_percent": {"In": 31.93, "O": 57.98, "Zn": 10.08}, "method": "One cell of this glass, which learned potentials quenched from the melt and DFT then relaxed. One cell's values scatter about the glass's. Springs kept the hot anions from pairing. So fast a quench leaves more disorder than a real glass has, and the composition may really crystallise or unmix. VASP then calculated the cells in r²SCAN+rVV10 at one k-point, without spin. A cell counts as relaxed if no force is over 0.15 eV/Å. A learned potential proposes how the ions follow a strain or a field, and directions in which it slides are pinned. That can leave one cell's modulus a fifth too high. The moduli are Voigt's averages, an upper bound. Neighbours are counted within 1.32 times the cation's usual distance to its three nearest anions, and their means are over the cations. The mean bond length averages each kind of bond's median. The formation energy is from the elements' crystals and molecules, whose runs had their own cutoff and k-meshes, with no correction. The electrons' responses are plain r²SCAN's. ε∞ is from our DFT code, by perturbation theory on a 3×3×3 mesh, with the cells as VASP had relaxed them. The ions' part of κ is VASP's, with Born charges from a finite field at one k-point. The spectrum is VASP's, of independent electrons on a 3×3×3 mesh, with the empty bands raised by HSE06's shift. Tauc's line is fitted where α is 30,000 to 200,000 per cm, and no gap is given where it ends well below the cells' lowest transitions. The index is at 633 nm, from our DFT code's ε∞, with that spectrum's dispersion.", "check_against_measurements": {"summary": "Against measurements on dense films and bulk glasses of oxides and oxynitrides, this method's mean error, and its root-mean-square error in a change, were: density 1% low and 5% (45 cases); Young's modulus 18% low and 21% (29 cases); index 1% high and 3% (34 cases); dielectric constant κ 3% low and 37% (76 cases); Tauc gap 13% low and 23% (31 cases, and 1 with no value). Over amorphous materials of all sorts, they were 1% high and 2% for 50 bond lengths, and 1% high and 13% for 53 coordination numbers. No formation energy or thermal conductivity was compared. Those cases had ε∞ from VASP's finite field at one k-point, so the index and κ with our DFT code's ε∞ haven't been compared with measurements.", "properties": {"density": {"bar": "met", "least_change_taken_as_resolved": "12%"}, "Young's modulus": {"bar": "missed, with an error in a change of 21% (23% among films), against a bar of 11% and 64% for predicting no change", "least_change_taken_as_resolved": "26%"}, "refractive index": {"bar": "missed, with an error in a change of 4.1% among films, against a bar of 3.5% and 19% for predicting no change", "least_change_taken_as_resolved": "7%"}, "dielectric constant κ": {"bar": "missed, with an error in a change of 37% (45% among films), against a bar of 15% and 90% for predicting no change", "least_change_taken_as_resolved": "57%"}, "mean bond length": {"bar": "missed, with an error in a change of 2.7% among films, against a bar of 2% and 22% for predicting no change", "least_change_taken_as_resolved": "4%"}, "mean coordination number": {"bar": "missed, with an error in a change of 13% (15% among films), against a bar of 10% and 69% for predicting no change", "least_change_taken_as_resolved": "17%"}}}, "atoms_in_the_cell": {"In": 32, "O": 58, "Zn": 10}, "density_g_per_cm3": 6.779, "youngs_modulus_gpa": 123.923, "mean_coordination": 5.381, "mean_bond_length_angstrom": 2.132, "formation_energy_ev_per_atom": -1.747, "static_dielectric_constant": 16.497, "refractive_index": 2.224, "bulk_modulus_gpa": 125.404, "shear_modulus_gpa": 46.403, "electronic_dielectric_constant": 4.59, "hse06_gap_between_levels_at_gamma_ev": 1.917, "failures": [], "structure_from_the_learned_potential": {"cubic_cell_side_angstrom": 10.897, "positions_angstrom": {"In": [[5.152, 7.313, 0.837], [0.586, 3.37, 6.812], [3.266, 8.702, 7.264], [6.926, 1.413, 8.628], [10.359, 9.956, 10.666], [6.042, 5.068, 3.405], [9.561, 10.528, 3.249], [3.393, 7.407, 3.682], [1.237, 2.012, 1.07], [8.494, 4.387, 8.293], [9.517, 9.089, 6.942], [1.162, 0.555, 5.072], [9.051, 4.559, 1.903], [0.49, 4.947, 10.391], [4.119, 0.961, 6.667], [6.136, 3.749, 0.442], [7.07, 0.193, 5.523], [5.525, 3.761, 6.133], [3.883, 1.96, 3.347], [0.579, 7.321, 1.835], [2.182, 10.117, 2.151], [8.393, 6.779, 10.409], [1.075, 4.24, 3.931], [7.988, 7.715, 3.061], [5.475, 5.74, 8.848], [6.314, 8.974, 8.316], [3.1, 4.836, 1.385], [4.401, 0.578, 10.491], [5.475, 9.856, 3.014], [7.302, 10.061, 0.452], [6.183, 7.142, 5.864], [1.69, 0.2, 8.68]], "O": [[4.719, 5.335, 10.798], [7.358, 5.842, 1.873], [0.438, 0.927, 10.29], [9.008, 0.233, 0.982], [2.633, 7.486, 5.658], [3.891, 8.77, 1.86], [4.839, 5.545, 5.16], [1.168, 4.447, 8.478], [5.361, 10.145, 6.748], [6.162, 1.875, 6.804], [7.388, 4.907, 10.014], [2.926, 0.188, 3.95], [5.048, 3.435, 2.255], [3.249, 9.722, 9.421], [8.651, 8.822, 10.248], [1.098, 9.019, 0.57], [5.677, 0.839, 3.99], [2.245, 3.582, 10.802], [7.658, 6.384, 4.59], [9.455, 4.057, 6.485], [3.035, 0.876, 1.131], [0.331, 2.472, 4.86], [9.832, 5.887, 8.999], [8.519, 1.27, 4.209], [2.425, 10.532, 6.676], [9.872, 4.662, 3.793], [1.883, 6.4, 0.259], [5.763, 0.26, 1.313], [7.689, 8.103, 7.071], [4.484, 6.121, 2.423], [1.875, 7.523, 8.317], [10.664, 9.941, 8.508], [8.262, 0.039, 7.302], [7.675, 9.646, 4.012], [1.553, 8.488, 3.359], [6.983, 3.539, 4.465], [10.401, 7.221, 6.218], [6.284, 7.491, 9.935], [2.264, 3.166, 2.615], [9.764, 8.509, 2.441], [5.609, 2.33, 9.969], [1.428, 4.991, 5.836], [10.6, 9.908, 5.222], [7.8, 2.89, 1.474], [10.468, 3.395, 0.759], [3.789, 2.611, 5.426], [4.07, 4.552, 7.765], [8.761, 2.321, 9.126], [6.244, 10.578, 9.578], [4.942, 7.453, 7.583], [9.992, 6.126, 0.824], [6.657, 8.512, 1.682], [6.785, 5.118, 7.278], [5.226, 8.258, 4.345], [3.358, 1.552, 8.646], [1.803, 5.883, 2.895], [0.554, 1.4, 7.291], [0.482, 0.505, 2.612]], "Zn": [[2.184, 8.084, 10.102], [9.081, 3.003, 4.808], [9.824, 0.924, 8.135], [0.808, 8.162, 5.097], [6.982, 2.021, 3.064], [3.155, 5.655, 6.37], [9.325, 5.787, 5.412], [0.542, 6.316, 7.688], [9.152, 2.031, 0.204], [2.983, 3.49, 8.994]]}}, "structure_relaxed_by_dft": {"cubic_cell_side_angstrom": 10.879, "positions_angstrom": {"In": [[5.142, 7.304, 0.832], [0.58, 3.364, 6.803], [3.274, 8.687, 7.251], [6.9, 1.417, 8.617], [10.339, 9.939, 10.642], [6.037, 5.06, 3.402], [9.548, 10.509, 3.25], [3.389, 7.386, 3.687], [1.243, 2.015, 1.068], [8.481, 4.386, 8.28], [9.498, 9.068, 6.921], [1.161, 0.551, 5.053], [9.041, 4.552, 1.901], [0.497, 4.952, 10.365], [4.105, 0.948, 6.628], [6.127, 3.754, 0.441], [7.058, 0.196, 5.518], [5.506, 3.754, 6.126], [3.881, 1.956, 3.331], [0.585, 7.313, 1.834], [2.189, 10.098, 2.147], [8.378, 6.769, 10.404], [1.07, 4.236, 3.926], [7.971, 7.705, 3.052], [5.454, 5.728, 8.83], [6.311, 8.957, 8.31], [3.108, 4.829, 1.389], [4.385, 0.577, 10.467], [5.459, 9.844, 3.017], [7.281, 10.06, 0.459], [6.17, 7.13, 5.854], [1.684, 0.19, 8.655]], "O": [[4.706, 5.328, 10.777], [7.337, 5.832, 1.844], [0.448, 0.923, 10.278], [8.998, 0.227, 0.997], [2.633, 7.471, 5.654], [3.89, 8.765, 1.841], [4.819, 5.535, 5.143], [1.174, 4.43, 8.465], [5.345, 10.114, 6.744], [6.142, 1.87, 6.787], [7.383, 4.896, 9.996], [2.946, 0.172, 3.95], [5.033, 3.437, 2.247], [3.261, 9.704, 9.41], [8.625, 8.813, 10.235], [1.094, 9.008, 0.57], [5.664, 0.838, 4.001], [2.248, 3.578, 10.788], [7.63, 6.363, 4.569], [9.436, 4.04, 6.478], [3.036, 0.882, 1.138], [0.337, 2.469, 4.848], [9.817, 5.891, 8.979], [8.507, 1.26, 4.205], [2.414, 10.503, 6.652], [9.852, 4.658, 3.789], [1.894, 6.395, 0.263], [5.749, 0.281, 1.325], [7.678, 8.082, 7.059], [4.489, 6.122, 2.423], [1.879, 7.509, 8.301], [10.64, 9.92, 8.488], [8.225, 0.03, 7.304], [7.666, 9.619, 4.024], [1.56, 8.477, 3.353], [6.97, 3.524, 4.458], [10.37, 7.214, 6.193], [6.271, 7.48, 9.919], [2.263, 3.161, 2.618], [9.756, 8.487, 2.449], [5.585, 2.336, 9.951], [1.406, 5.0, 5.832], [10.577, 9.896, 5.214], [7.785, 2.888, 1.471], [10.457, 3.397, 0.761], [3.77, 2.611, 5.406], [4.068, 4.532, 7.744], [8.741, 2.314, 9.111], [6.225, 10.563, 9.568], [4.935, 7.431, 7.572], [9.98, 6.121, 0.826], [6.643, 8.505, 1.681], [6.772, 5.115, 7.258], [5.212, 8.248, 4.344], [3.356, 1.534, 8.619], [1.801, 5.872, 2.891], [0.555, 1.396, 7.277], [0.493, 0.504, 2.616]], "Zn": [[2.197, 8.074, 10.089], [9.055, 2.994, 4.798], [9.798, 0.92, 8.106], [0.817, 8.151, 5.095], [6.966, 2.006, 3.046], [3.146, 5.64, 6.363], [9.293, 5.776, 5.406], [0.553, 6.303, 7.651], [9.145, 2.022, 0.206], [2.984, 3.469, 8.978]]}}, "run_times": ["melt and quench on the learned potential PET-MAD-S 1.6, 2 runs (100 atoms): 2,387 to 3,809 s each on 16 vCPUs (Intel Xeon).", "r²SCAN response to a field in our DFT code, 4 runs (100 atoms): 30 to 35 s each on one H100."]}